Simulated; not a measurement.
{"formula": "FePd3", "space_group": "Pm-3m", "property": "relaxed structure and formation energy", "method": {"name": "r²SCAN", "program": "dft", "known_error": "On magnetic metals in our tests, it missed measured formation enthalpies by 0.08 eV per atom and volumes by 2% on average."}, "notes": ["A learned potential took the relaxation's first steps, and DFT finished it. No distortion of lower symmetry was looked for, except any that an order of spins or orbitals brings, so the crystal may be unstable against one.", "The hull is built from a list of measured and predicted phases of these elements, in the same method. Most of those were relaxed by a learned potential and then loosely by DFT, which in a few left the potential's cell as it was.", "In our tests the cohesive energies of 22 transition metals missed by 0.4 eV per atom on average, and a compound carries its elements' errors in proportion.", "The states at the Fermi level are averaged over about 0.1 eV.", "The formation energy is relative to ferromagnetic bcc Fe and fcc Pd (ferromagnetic in r²SCAN, unlike the real metal; the moments lower it by about 10 meV per atom).", "r²SCAN puts the magnetic metals Cr, Fe and Co too low in energy beside many of their compounds, so one that has been made can seem unstable, most of all where that element is among its competing phases. In our tests, the formation energies of CoSb, Co₂P, Zr₂Co, HfCo₂, FeGe, FeSi and Cr₃Si lay about 0.1 to 0.2 eV per atom above measured ones, but those of Pt's alloys with Cr or Fe (CrPt₃, FePt, FePt₃ and Fe₃Pt) lay about as far below.", "r²SCAN can give a metal moments that are too large, or that the real one lacks, and can choose the wrong order."], "structure": {"cell": {"a": 3.861}, "sites": [["Fe", "1a", 0, 0, 0], ["Pd", "3c", 0, 0.5, 0.5]], "relaxed_in": "r²SCAN", "before_relaxation": {"source": "a calculated one from the Materials Project", "space_group": "Pm-3m", "cell": {"a": 3.865}, "sites": [["Fe", "1a", 0, 0, 0], ["Pd", "3c", 0, 0.5, 0.5]]}}, "values": {"formation_energy_eV_per_atom": -0.156, "energy_above_hull_meV_per_atom": 2, "cohesive_energy_eV_per_atom": 4.4, "band_gap_eV": 0.0, "states_at_fermi_level_per_eV_per_atom": 0.46, "unenhanced_sommerfeld_coefficient_mJ_per_K2_per_mol_of_atoms": 1.08, "density_g_per_cm3": 10.83, "volume_Å3_per_atom": 14.38, "magnetic_order": "ferromagnetic", "kind_of_order_is_decided_in_this_method": true, "net_moment_μB_per_formula_unit": 4.45, "dimensions_of_bonding": 3, "is_polar": false, "nearest_neighbours_Å": {"Fe–Pd": 2.73}, "neighbours": {"Fe": "12 Pd at 2.73 Å [cuboctahedron]", "Pd": "4 Fe at 2.73 Å and 8 Pd at 2.73 Å [cuboctahedron]"}, "shortest_distances_of_other_pairs_Å": {"Fe–Fe": 3.86}, "lowest_mixture_of_other_formulas": [{"formula": "Fe2Pd7", "space_group": "Fmmm", "share_of_atoms": 0.75, "formation_energy_eV_per_atom": -0.157, "structure_is_by_analogy": true}, {"formula": "FePd2", "space_group": "I4/mmm", "share_of_atoms": 0.25, "formation_energy_eV_per_atom": -0.161, "structure_is_from": "Alexandria"}], "energy_above_that_mixture_meV_per_atom": 2}, "measured": ["The measured magnetic order is ferromagnetic (quoted by Bercoff et al., Materials Research Bulletin, 2023).", "The measured net moment is 4.4 μB per formula unit, reduced to 0 K, by magnetic induction measurements (Wollan et al., Journal of the Physical Society of Japan, 1962).", "The measured ordered moment of its Fe atoms is 3 μB, a preliminary value, reduced to 0 K, by neutron diffraction, on an ordered as-cast sample (Wollan et al., Journal of the Physical Society of Japan, 1962).", "The measured Curie temperature is 545 K (quoted by Bercoff et al., Materials Research Bulletin, 2023).", "The measured bulk modulus is 188 GPa, with its pressure derivative fixed at 4, at 300 K, by neutron diffraction under pressure, on a single crystal (Ridley et al., Journal of Applied Physics, 2019).", "A real order can be non-collinear, or repeat over a longer distance than any of the few arrangements that are calculated.", "A measured moment includes the orbital part, which a calculation without spin–orbit coupling leaves out.", "An ordered moment that is measured by neutrons includes the orbital part, and in an antiferromagnet is lowered by zero-point fluctuations of the spins, while a calculated one is the spin within a sphere.", "Measured: Sommerfeld coefficient 8.17 mJ/(K²·mol of atoms) (atomically ordered alloy).", "Measured: band gap 0 eV (a metal, no gap).", "Measured: formation enthalpy -0.1658 eV/atom (high-temperature direct synthesis calorimetry).", "Measured: formation enthalpy -63.99 kJ/mol (high-temperature direct synthesis calorimetry).", "Measured: saturation moment per atom 1.09 μB (experimental moment per formula unit)."], "notes_on_the_results": {"notes": ["Another structure of this formula, one built by analogy with a form of MnPd₃, in space group I4/mmm, lies 1 meV per atom below the crystal, which counts as a tie, and has nearly the same volume.", "The relaxed crystal is itself among the listed phases, one from the Materials Project, and the Materials Project or the COD lists a sample in its space group."]}, "run_times": {"relaxation_and_ground_state": ["r²SCAN single point, 10 runs: from 4 s (4 atoms, 686 k-points, light settings) to 58 s (8 atoms, 810 k-points, spin-polarised) on 4 vCPUs, summing to 3.0 min.", "r²SCAN single point (16 atoms, 256 k-points, spin-polarised, light settings): 17 s on 16 vCPUs (AMD EPYC).", "r²SCAN relaxation (4 atoms, 686 k-points, spin-polarised, 4 steps): 46 s on 4 vCPUs (AMD EPYC).", "r²SCAN relaxation, 2 runs (spin-polarised): 41 s (4 atoms, 3,456 k-points, 4 steps) and 53 s (8 atoms, 384 k-points, 7 steps) on 16 vCPUs (AMD EPYC).", "r²SCAN single point with band energies (4 atoms, 3,456 k-points, bands at 140 k-points, spin-polarised): 51 s on 4 vCPUs (Intel Xeon).", "Together these used 48 vCPU-minutes."]}}